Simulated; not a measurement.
{"formula": "Ti3AuO", "space_group": "Cmcm", "property": "plasma frequency and Fermi velocity", "method": {"name": "r²SCAN", "program": "The DFT code and BoltzTraP2 26.3.1", "known_error": "In our tests on 28 metals, its plasma frequencies missed the measured ones by 13% in the median and were mostly too high, most of all in the magnets Fe and FeSn, at 1.7 and 2.6 times the measured."}, "notes": ["BoltzTraP2 interpolated the bands from 684 irreducible k-points. The sums over the Fermi surface are at 300 K, without spin–orbit coupling. The plasma frequency is Drude's, unscreened. All electrons are taken to have one mean free path λ, which isn't calculated. Correlations that make electrons heavier are left out."], "structure": {"cell": {"a": 3.127, "b": 10.729, "c": 8.395}, "sites": [["Ti", "4c", 0, 0.0363, 0.25], ["Ti", "8f", 0, 0.3768, 0.0431], ["Au", "4c", 0, 0.7487, 0.25], ["O", "4a", 0, 0, 0]], "relaxed_in": "r²SCAN", "starting_structure": "a calculated one from the Open Quantum Materials Database"}, "values": {"plasma_frequency_eV": 2.51, "rms_fermi_velocity_1e5_m_per_s": 2.34, "resistivity_times_mean_free_path_1e-16_ohm_m2": 19.3, "lowest_plasma_frequency_eV": 1.67, "highest_plasma_frequency_eV": 3.37, "resistivity_times_mean_free_path_along_best_axis_1e-16_ohm_m2": 11.0, "resistivity_times_mean_free_path_along_worst_axis_1e-16_ohm_m2": 42.7}, "ground_state": {"method": "r²SCAN", "program": "dft", "energy_above_hull_meV_per_atom": 40, "magnetic_order": "none"}, "notes_on_the_results": {"notes": ["The plasma frequency is 3.37 eV along a, 2.18 along c and 1.67 along b, with a root mean square of 2.51. On their own k-mesh, these sums have 0.62 states per eV and atom at the Fermi level.", "The resistivity times λ is 11.0 × 10⁻¹⁶ Ω m² along a, 24.0 along c and 42.7 along b, with a harmonic mean of 19.3.", "The remaining notes are on the crystal's structure and ground state.", "The crystal lies 40 meV per atom above another structure of this formula, one from OQMD in space group Pm-3m."]}, "run_times": {"this_property": ["r²SCAN single point with band energies, 5 runs (10 atoms, 432 k-points): from 6 s (bands at 114 k-points) to 12 s (bands at 320 k-points) on 16 vCPUs (AMD EPYC), summing to 46 s.", "BoltzTraP2, band interpolation and Boltzmann transport, 3 runs (10 atoms, 6 bands): from 3 s (114 irreducible k-points) to 4 s (684 irreducible k-points) on 4 vCPUs (Intel Xeon), summing to 10 s.", "Together these used 13 vCPU-minutes."]}}